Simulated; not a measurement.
{"formula": "Zr2CoSi2", "space_group": "C2/m", "property": "vacancy", "of": {"defect": "Si vacancy", "site": ["Si", "4i", 0.4876, 0, 0.6232], "charge": 0}, "method": {"name": "r²SCAN supercell, relaxed in a fixed cell", "program": "dft", "known_error": "In 25 pure metals the vacancy's energy was 0.3 eV from the measured one on average and up to 1.1 eV off; no alloy or metallic compound was checked, and of magnetic compounds only two oxides, whose O vacancies were 0.3 and 0.9 eV too high."}, "notes": ["It is in an antiferromagnetic supercell of 60 atoms that repeats every 9.5 Å.", "In the compound the chemical potential of Si is at most its element's, and wherever it is lower, the vacancy costs less by as much.", "An element's sites are numbered in the order in which the structure lists them.", "The remaining notes are on the crystal's structure and ground state.", "r²SCAN can give a metal moments that are too large, or that the real one lacks, and can choose the wrong order."], "values": {"formation_energy_with_its_atom_put_in_its_element_eV": 3.68, "the_same_with_no_atom_moved_eV": 3.85, "element_as": "Si (space group Fd-3m)", "change_of_net_moment_muB": 0.8}, "structure": {"cell": {"a": 9.845, "b": 3.911, "c": 9.452, "beta": 118.49}, "sites": [["Zr", "4i", 0.001, 0, 0.1744], ["Zr", "4i", 0.187, 0, 0.6007], ["Co", "4i", 0.2755, 0, 0.127], ["Si", "4i", 0.3548, 0, 0.9303], ["Si", "4i", 0.4876, 0, 0.6232]], "relaxed_in": "r²SCAN", "starting_structure": "a calculated one from the Materials Project"}, "ground_state": {"method": "r²SCAN", "program": "dft", "energy_above_hull_meV_per_atom": 0, "magnetic_order": "antiferromagnetic"}, "notes_on_the_results": {"notes": ["Of the sites that DFT relaxed, the cheapest is Si2.", "Relaxing moves the nearest atoms: 1 Co by 0.14 Å outwards; 1 Si by 0.05 Å inwards; 7 Zr by between 0.09 Å inwards and 0.07 Å outwards.", "A learned potential (PET-OMat) gave DFT its first guesses, and found no other low minimum by pushing the atoms around this vacancy. Also relaxed: Si1, 0.04 eV higher (its largest move is Co's 0.14 Å)."]}, "run_times": {"this_property": ["The learned potential PET-OMat, relaxations of a supercell with a vacancy (59 atoms, 2 defect positions): 29 s on 16 vCPUs (AMD EPYC).", "r²SCAN relaxation in a fixed cell, 3 runs (20 k-points, spin-polarised): from 90 s (60 atoms, 4 steps) to 3.3 min (59 atoms, 9 steps) on 16 vCPUs (AMD EPYC), summing to 6.6 min.", "r²SCAN single point, 6 runs (spin-polarised): from 11 s (20 atoms, 60 k-points) to 6.4 min (59 atoms, 144 k-points) on 16 vCPUs (AMD EPYC), summing to 16 min.", "Together these used 6.1 vCPU-hours.", "Its runs, timed or not, include those on the perfect crystal, but not any shared ones behind its element's energy."]}}